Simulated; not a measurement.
{"formula": "LiHgNpO5", "space_group": "C2/c", "property": "elastic stiffness", "method": {"name": "r²SCAN, from the stresses under strains of about 1% with the atoms relaxed, at 0 K", "program": "dft", "known_error": "In our tests of r²SCAN on semiconductors and insulators without moments, the bulk modulus was typically 6% from the measured one (167 crystals), and the shear modulus 4%, mostly too high (57)."}, "notes": ["The constants are the independent ones, in Voigt's notation, with x along a and y in the plane of a and b.", "The first three moduli are a polycrystal's, as Hill's means of Reuss's and Voigt's bounds, and they give the sound speeds and the Debye temperature. The hydrostatic bulk modulus is a single crystal's, in the limit of zero pressure. The minimum conductivity is Cahill's estimate of what vibrations alone would carry in the same solid fully disordered, at high temperature, and isn't the crystal's.", "An elastically stable crystal can still have unstable vibrations.", "The values leave out spin–orbit coupling.", "The remaining notes are on the crystal's structure and ground state.", "Where empty 5f levels set the gap, that in r²SCAN can be far narrower than a hybrid functional's, and we haven't tested it against measurement.", "With spin–orbit coupling a gap in r²SCAN is usually too narrow, so it needn't be nearer the real one than the gap without."], "caution": "Some of these results are doubtful; see the notes after them.", "values": {"bulk_modulus_GPa": 54.2, "shear_modulus_GPa": 19.8, "young_modulus_GPa": 53.0, "poisson_ratio": 0.34, "elastically_stable": true, "elastic_constants_GPa": {"C11": 68.9, "C12": 36.6, "C13": 44.9, "C22": 91.8, "C23": 44.5, "C33": 106, "C44": 14.3, "C55": 36.2, "C66": 16.7, "C15": -19.0, "C25": -7.3, "C35": 13.6, "C46": -0.2}, "density_g_per_cm3": 7.34, "hydrostatic_bulk_modulus_GPa": 50.8, "bulk_modulus_bounds_GPa": [50.8, 57.6], "shear_modulus_bounds_GPa": [16.9, 22.8], "universal_anisotropy_index": 1.9, "bulk_over_shear_modulus": 2.73, "young_moduli_along_x_y_z_GPa": [31.0, 66.0, 50.2], "linear_compressibilities_along_x_y_z_per_TPa": [13.5, 6.14, 0.08], "longitudinal_sound_speed_km_per_s": 3.31, "transverse_sound_speed_km_per_s": 1.64, "mean_sound_speed_km_per_s": 1.85, "debye_temperature_K": 224, "minimum_lattice_thermal_conductivity_W_per_m_K": 0.61}, "structure": {"cell": {"a": 6.449, "b": 10.279, "c": 7.726, "beta": 112}, "sites": [["Li", "4e", 0, 0.0372, 0.25], ["Hg", "4e", 0, 0.4315, 0.25], ["Np", "4c", 0.25, 0.25, 0], ["O", "4e", 0, 0.6835, 0.25], ["O", "8f", 0.0416, 0.1669, 0.0672], ["O", "8f", 0.2312, 0.4285, 0.1346]], "relaxed_in": "r²SCAN", "starting_structure": "a calculated one from the Alexandria database"}, "ground_state": {"method": "r²SCAN", "program": "dft", "energy_above_hull_meV_per_atom": 34, "magnetic_order": "none"}, "notes_on_the_results": {"notes": ["The crystal is so anisotropic that its polycrystal's shear modulus, and what follows from that, is only a rough guide."]}, "run_times": {"this_property": ["r²SCAN relaxation in a fixed cell for the elastic constants, 9 runs (16 atoms, 100 k-points): from 23 s (2 steps) to 5.0 min (9 steps) on 16 vCPUs (Intel Xeon), summing to 14 min."]}}